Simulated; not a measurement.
{"formula": "Ba8Mn8O21", "space_group": "Pm", "property": "relaxed structure and formation energy", "method": {"name": "r²SCAN+U (U = 1.7 eV on Mn)", "program": "dft", "known_error": "On oxides and halides with a U in our tests, it missed measured formation enthalpies by 0.03 eV per atom and volumes by 1% on average. Its competing phases and elements may have used any of our builds. Put on one zero, their energies agreed within 0.13 meV per atom in nine of ten, but about one magnetic run in fifty ended in another state."}, "notes": ["A learned potential took the relaxation's first steps, and DFT finished it. No distortion of lower symmetry was looked for, except any that an order of spins or orbitals brings, so the crystal may be unstable against one.", "The hull is built from a list of measured and predicted phases of these elements, in the same method. Most of those were relaxed by a learned potential and then loosely by DFT, which in a few left the potential's cell as it was.", "The energies of the metals with a U, and of O₂, F₂ and Cl₂, each have a shift that is fitted to measured formation enthalpies.", "A label such as Ba1 counts that element's sites, in the structure's order.", "The formation energy is relative to bcc Ba, Mn's fitted energy and O₂'s fitted energy.", "Our list of phases has no other structure of this formula, so none was compared.", "The relaxed crystal is itself among the listed phases, one from the Materials Project.", "In our tests on oxides, the gap in r²SCAN with a U missed measured ones by 0.5 eV on average, and was about as often too wide as too narrow.", "r²SCAN+U can choose the wrong magnetic order, or give one to a crystal that really has none."], "caution": "Some of these results are doubtful; see the notes after them.", "structure": {"cell": {"a": 5.688, "b": 9.361, "c": 9.896, "beta": 90.36}, "sites": [["Ba", "1a", 0, 0, 0], ["Ba", "1a", 0.4824, 0, 0.5004], ["Ba", "1b", 0.4953, 0.5, 0.8334], ["Ba", "1b", 0.9816, 0.5, 0.3304], ["Ba", "2c", 0.4821, 0.2624, 0.1687], ["Ba", "2c", 0.9828, 0.2202, 0.66], ["Mn", "2c", 0.0024, 0.1393, 0.3353], ["Mn", "2c", 0.4884, 0.1383, 0.833], ["Mn", "2c", 0.5044, 0.3591, 0.503], ["Mn", "2c", 0.987, 0.355, 0.9983], ["O", "1a", 0.2203, 0, 0.2588], ["O", "1a", 0.2698, 0, 0.7623], ["O", "1a", 0.4945, 0, 0.9781], ["O", "1a", 0.7032, 0, 0.7597], ["O", "1a", 0.9843, 0, 0.4801], ["O", "1b", 0.2043, 0.5, 0.054], ["O", "1b", 0.4827, 0.5, 0.3624], ["O", "1b", 0.7223, 0.5, 0.5842], ["O", "1b", 0.7691, 0.5, 0.0513], ["O", "2c", 0.2386, 0.2516, 0.9093], ["O", "2c", 0.2397, 0.2669, 0.4316], ["O", "2c", 0.4824, 0.2507, 0.672], ["O", "2c", 0.7378, 0.2512, 0.9085], ["O", "2c", 0.7373, 0.2344, 0.4048], ["O", "2c", 0.9803, 0.2407, 0.1699]], "relaxed_in": "r²SCAN+U (U = 1.7 eV on Mn)", "before_relaxation": {"source": "a calculated one from the Materials Project", "space_group": "Pm", "cell": {"a": 5.706, "b": 9.427, "c": 9.914, "beta": 90.39}, "sites": [["Ba", "1a", 0, 0, 0], ["Ba", "1a", 0.4845, 0, 0.4999], ["Ba", "1b", 0.4955, 0.5, 0.8314], ["Ba", "1b", 0.9835, 0.5, 0.3308], ["Ba", "2c", 0.4835, 0.2627, 0.1668], ["Ba", "2c", 0.984, 0.2198, 0.6614], ["Mn", "2c", 0.0066, 0.1419, 0.3354], ["Mn", "2c", 0.4892, 0.1374, 0.8334], ["Mn", "2c", 0.5082, 0.3566, 0.5014], ["Mn", "2c", 0.9879, 0.3539, 0.9997], ["O", "1a", 0.2146, 0, 0.2565], ["O", "1a", 0.2701, 0, 0.7617], ["O", "1a", 0.4948, 0, 0.9792], ["O", "1a", 0.7043, 0, 0.7596], ["O", "1a", 0.9805, 0, 0.4769], ["O", "1b", 0.2045, 0.5, 0.0513], ["O", "1b", 0.4756, 0.5, 0.3631], ["O", "1b", 0.7199, 0.5, 0.5839], ["O", "1b", 0.7704, 0.5, 0.0492], ["O", "2c", 0.2386, 0.2516, 0.9093], ["O", "2c", 0.2487, 0.262, 0.4288], ["O", "2c", 0.4846, 0.25, 0.6723], ["O", "2c", 0.7396, 0.2506, 0.9095], ["O", "2c", 0.7459, 0.2379, 0.4062], ["O", "2c", 0.9834, 0.2428, 0.1704]]}}, "values": {"formation_energy_eV_per_atom": -2.557, "energy_above_hull_meV_per_atom": 0, "band_gap_eV": 1.52, "gap_is_direct": true, "least_direct_gap_eV": 1.52, "density_g_per_cm3": 5.91, "volume_Å3_per_atom": 14.24, "magnetic_order": "antiferromagnetic", "kind_of_order_is_decided_in_this_method": true, "net_moment_μB_per_formula_unit": 0.0, "dimensions_of_bonding": 3, "is_polar": true, "nearest_neighbours_Å": {"Mn–O": 1.87, "Ba–O": 2.65}, "neighbours": {"Ba1 and Ba2": "11 O at 2.80 to 2.93 Å", "Ba3": "9 O at 2.65 to 2.85 Å", "Ba4": "11 O at 2.81 to 3.02 Å", "Ba5": "11 O at 2.76 to 3.10 Å", "Ba6": "10 O at 2.72 to 3.10 Å", "Mn1, Mn3 and Mn4": "5 O at 1.87 to 2.04 Å and 1 Mn at 2.61 to 2.72 Å [MnO₅ square pyramid]", "Mn2": "6 O (1 at 1.91, 3 at 1.92 and 2 at 1.93 Å) [MnO₆ octahedron, angles 80 to 95°]", "O1, O2, O3, O4, O5, O6, O7 and O8": "2 Mn at 1.91 to 1.98 Å (84 to 90° apart) and 4 Ba at 2.72 to 3.10 Å", "O9": "2 Mn at 1.91 Å (90° apart) and 4 Ba (1 at 2.65, 2 at 3.00 and 1 at 3.01 Å)", "O10, O11, O12, O13, O14 and O15": "2 Mn at 1.87 to 2.04 Å (168 to 175° apart) and 4 Ba at 2.73 to 2.97 Å"}, "shortest_distances_of_other_pairs_Å": {"Mn–Mn": 2.59, "Ba–Mn": 3.3, "Ba–Ba": 3.85}, "lowest_mixture_of_other_formulas": [{"formula": "Ba2Mn2O5", "space_group": "Ama2", "share_of_atoms": 0.649, "formation_energy_eV_per_atom": -2.559, "structure_is_from": "our own calculations"}, {"formula": "Ba8Mn8O23", "space_group": "Amm2", "share_of_atoms": 0.351, "formation_energy_eV_per_atom": -2.551, "structure_is_from": "the Materials Project"}], "energy_above_that_mixture_meV_per_atom": -1}, "notes_on_the_results": {"notes": ["Through its 9 to 11 O, each Ba shares faces with 4 to 7 Ba and 2 to 6 Mn, edges with 0 to 2 Ba and 1 to 6 Mn, and corners with 6 to 11 Ba and 0 to 5 Mn. Through their 5 O, Mn1, Mn3 and Mn4 each share faces with 4 Ba, edges with 3 Ba and 1 Mn, and corners with 2 Ba and 3 Mn (Mn–O–Mn 168 to 175°). Through its 6 O, Mn2 shares faces with 7 Ba and 1 Mn, and corners with 3 Ba and 3 Mn (Mn–O–Mn 175°).", "Occupations of the d shells' natural orbitals, out of 1 for each spin, with U = 1.7 eV on Mn: Mn1, majority 1.00 × 2, 0.99, 0.92, 0.51 and minority 0.26, 0.16, 0.11, 0.10, 0.09; Mn2, majority 0.99 × 3, 0.48, 0.47 and minority 0.32 × 2, 0.15 × 3; Mn3, majority 1.00, 0.99 × 2, 0.93, 0.50 and minority 0.25, 0.16, 0.11, 0.10 × 2; Mn4, majority 0.99 × 3, 0.94, 0.45 and minority 0.26, 0.17, 0.12, 0.11, 0.10.", "The electrons with a U may settle in several states, and this is the lowest that a search found in this cell.", "The band gap is direct, at the zone-boundary point k = (0, 0, 0.5). The valence bands are as high at the zone-boundary point k = (0, 0.5, 0.5), to within 0.01 eV. The conduction bands are as low at Γ, to within 0.01 eV. Here k is in the reciprocal axes of the conventional cell."]}, "run_times": {"relaxation_and_ground_state": ["The learned potential PET-OMat, first guess at the structure, which DFT may not use (37 atoms): 10 s on 4 vCPUs (AMD EPYC).", "r²SCAN+U single point, 6 runs (37 atoms, spin-polarised): from 38 s (12 k-points, light settings) to 2.0 min (16 k-points) on 4 vCPUs, summing to 8.1 min.", "r²SCAN+U single point, 5 runs (spin-polarised): from 19 s (37 atoms, 16 k-points) to 3.3 min (74 atoms, 48 k-points) on 16 vCPUs (AMD EPYC), summing to 8.2 min.", "r²SCAN+U single point, 5 runs (spin-polarised): from 6 s (37 atoms, 72 k-points) to 8 s (37 atoms, 96 k-points) on one H100 GPU, summing to 35 s.", "r²SCAN+U search for the lowest filling of the orbitals, 2 runs (37 atoms, 6 k-points, spin-polarised, light settings): 41 s to 3.4 min each on 4 vCPUs (AMD EPYC).", "r²SCAN+U relaxation, 5 runs (spin-polarised): from 87 s (37 atoms, 45 k-points, 7 steps) to 2.1 min (74 atoms, 8 k-points, 6 steps) on 16 vCPUs, summing to 9.1 min.", "r²SCAN+U relaxation, 3 runs (37 atoms, 16 k-points, spin-polarised): from 2.3 min (6 steps) to 3.9 min (8 steps) on 4 vCPUs, summing to 8.6 min.", "r²SCAN+U single point, 62 runs (spin-polarised): from 29 s (37 atoms, 45 k-points, light settings) to 2.1 min (37 atoms, 96 k-points) on 16 vCPUs, summing to 56 min.", "r²SCAN+U relaxation, 3 runs (spin-polarised, 6 steps): from 44 s (74 atoms, 8 k-points) to 2.3 min (37 atoms, 45 k-points) on 16 vCPUs (AMD EPYC), summing to 4.0 min.", "r²SCAN+U single point with band energies, 3 runs (37 atoms, 96 k-points, spin-polarised): from 2.4 min (bands at 66 k-points) to 5.3 min (bands at 104 k-points) on 16 vCPUs, summing to 13 min.", "Together these used 26 vCPU-hours and 35 s of an H100."]}}